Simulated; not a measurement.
{"formula": "TiTaWRh", "space_group": "P4mm", "property": "relaxed structure and formation energy", "method": {"name": "r²SCAN", "program": "dft", "known_error": "On alloys and other crystals with few anions or none in our tests, it missed measured formation enthalpies by 0.05 eV per atom and volumes by 1.5% on average. Its competing phases and elements may have used any of our builds. Put on one zero, their energies agreed within 0.13 meV per atom in nine of ten, but about one magnetic run in fifty ended in another state."}, "notes": ["A learned potential took the relaxation's first steps, and DFT finished it. No distortion of lower symmetry was looked for, except any that an order of spins or orbitals brings, so the crystal may be unstable against one.", "The values with spin–orbit coupling rest on a further run, with no atom moved. All the others leave it out.", "The hull is built from a list of measured and predicted phases of these elements, in the same method. Most of those were relaxed by a learned potential and then loosely by DFT, which in a few left the potential's cell as it was.", "In our tests the cohesive energies of 22 transition metals missed by 0.4 eV per atom on average, and a compound carries its elements' errors in proportion.", "The states at the Fermi level are averaged over about 0.1 eV.", "The formation energy is relative to ω-Ti (lower in r²SCAN than its usual form), bcc Ta, bcc W and fcc Rh.", "Our list of phases has no other structure of this formula, so none was compared."], "values": {"formation_energy_eV_per_atom": -0.406, "energy_above_hull_meV_per_atom": 56, "cohesive_energy_eV_per_atom": 6.92, "band_gap_eV": 0.0, "states_at_fermi_level_per_eV_per_atom": 0.57, "unenhanced_sommerfeld_coefficient_mJ_per_K2_per_mol_of_atoms": 1.35, "density_g_per_cm3": 13.51, "volume_Å3_per_atom": 15.84, "magnetic_order": "none", "formation_energy_with_spin_orbit_eV_per_atom": -0.401, "band_gap_with_spin_orbit_eV": 0.0, "states_at_fermi_level_with_spin_orbit_per_eV_per_atom": 0.54, "dimensions_of_bonding": 3, "is_polar": true, "nearest_neighbours_Å": {"Ti–W": 2.72, "Ta–W": 2.74, "Ti–Rh": 2.74}, "neighbours": {"Ti": "4 W at 2.72 Å, 4 Rh at 2.74 Å, 2 Ta at 3.11 and 3.19 Å and 4 Ti at 3.17 Å", "Ta": "4 W at 2.74 Å, 4 Rh at 2.76 Å, 2 Ti at 3.11 and 3.19 Å and 4 Ta at 3.17 Å", "W": "4 Ti at 2.72 Å, 4 Ta at 2.74 Å, 2 Rh at 3.12 and 3.18 Å and 4 W at 3.17 Å", "Rh": "4 Ti at 2.74 Å, 4 Ta at 2.76 Å, 2 W at 3.12 and 3.18 Å and 4 Rh at 3.17 Å"}, "lowest_mixture_of_other_formulas": [{"formula": "Ta2W3", "space_group": "I4/mmm", "share_of_atoms": 0.417, "formation_energy_eV_per_atom": -0.117, "structure_is_from": "our own calculations"}, {"formula": "TiRh", "space_group": "Cmcm", "share_of_atoms": 0.389, "formation_energy_eV_per_atom": -0.814, "structure_is_by_analogy": true}, {"formula": "Ta3Rh", "space_group": "Pm-3n", "share_of_atoms": 0.111, "formation_energy_eV_per_atom": -0.364, "structure_is_by_analogy": true}, {"formula": "Ti2Rh", "space_group": "I4/mmm", "share_of_atoms": 0.083, "formation_energy_eV_per_atom": -0.667, "structure_is_from": "the Materials Project"}], "energy_above_that_mixture_meV_per_atom": 56}, "structure": {"cell": {"a": 3.171, "c": 6.301}, "sites": [["Ti", "1a", 0, 0, 0], ["Ta", "1a", 0, 0, 0.4931], ["W", "1b", 0.5, 0.5, 0.2443], ["Rh", "1b", 0.5, 0.5, 0.7496]], "relaxed_in": "r²SCAN", "before_relaxation": {"source": "a calculated one from the Alexandria database", "space_group": "P4mm", "cell": {"a": 3.194, "c": 6.317}, "sites": [["Ti", "1a", 0, 0, 0], ["Ta", "1a", 0, 0, 0.4939], ["W", "1b", 0.5, 0.5, 0.2439], ["Rh", "1b", 0.5, 0.5, 0.7504]]}}, "notes_on_the_results": {"notes": ["No lower state came from starting with parallel or opposed spins."]}, "run_times": {"relaxation_and_ground_state": ["The learned potential PET-MAD, first guess at the structure, which DFT may not use (4 atoms): 18 s on 4 vCPUs (AMD EPYC).", "r²SCAN single point, 10 runs: from 7 s (4 atoms, 486 k-points, light settings) to 23 s (8 atoms, 256 k-points, spin-polarised, light settings) on 4 vCPUs (AMD EPYC), summing to 2.2 min.", "r²SCAN relaxation (4 atoms, 576 k-points, 6 steps): 14 s on 4 vCPUs (AMD EPYC).", "r²SCAN relaxation (4 atoms, 3,150 k-points, 5 steps): 12 s on 16 vCPUs (AMD EPYC).", "r²SCAN single point with band energies (4 atoms, 648 k-points, bands at 306 k-points): 14 s on 4 vCPUs (AMD EPYC).", "r²SCAN single point with density of states (4 atoms, 2,250 k-points): 15 s on 4 vCPUs (AMD EPYC).", "r²SCAN+SOC single point with density of states (4 atoms, 2,250 k-points): 15 s on 16 vCPUs (AMD EPYC).", "Together these used 20 vCPU-minutes."]}}